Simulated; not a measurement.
{"formula": "Ce2Fe17H3", "space_group": "R-3m", "property": "plasma frequency and Fermi velocity", "method": {"name": "r²SCAN", "program": "The DFT code and BoltzTraP2 26.3.1", "known_error": "In our tests on 28 metals, its plasma frequencies missed the measured ones by 13% in the median and were mostly too high, most of all in the magnets Fe and FeSn, at 1.7 and 2.6 times the measured."}, "notes": ["BoltzTraP2 interpolated the bands from 663 irreducible k-points. The sums over the Fermi surface are at 300 K, without spin–orbit coupling. The plasma frequency is Drude's, unscreened. All electrons are taken to have one mean free path λ, which isn't calculated. Correlations that make electrons heavier are left out.", "These are the figures of the magnetic order that is given, and can change much with that order.", "Where Ce's 4f states lie at the Fermi level, their correlation can make the real velocity and plasma frequency far lower.", "The remaining notes are on the crystal's structure and ground state.", "r²SCAN leaves the 4f electron of trivalent Ce at the Fermi level, which can make an insulator a metal. A partly filled 4f shell has several states in r²SCAN, and a calculation can end in one that is up to 0.1 eV per atom above the lowest.", "r²SCAN can give a metal moments that are too large, or that the real one lacks, and can choose the wrong order.", "r²SCAN puts the magnetic metals Cr, Fe and Co too low in energy beside many of their compounds, so this crystal's energy above the hull may be too high."], "values": {"plasma_frequency_eV": 2.4, "rms_fermi_velocity_1e5_m_per_s": 1.91, "resistivity_times_mean_free_path_1e-16_ohm_m2": 26.1, "lowest_plasma_frequency_eV": 2.3, "highest_plasma_frequency_eV": 2.58, "resistivity_times_mean_free_path_along_best_axis_1e-16_ohm_m2": 23.9, "resistivity_times_mean_free_path_along_worst_axis_1e-16_ohm_m2": 27.4, "spin_polarisation_of_current_percent": 82}, "structure": {"cell": {"a": 8.666, "c": 12.399}, "sites": [["Ce", "6c", 0, 0, 0.3419], ["Fe", "6c", 0, 0, 0.0968], ["Fe", "9d", 0.5, 0, 0.5], ["Fe", "18f", 0.2817, 0, 0], ["Fe", "18h", 0.165, 0.835, 0.1766], ["H", "9e", 0.5, 0, 0]], "relaxed_in": "r²SCAN", "starting_structure": "a calculated one from the Materials Project"}, "ground_state": {"method": "r²SCAN", "program": "dft", "energy_above_hull_meV_per_atom": 112, "magnetic_order": "ferrimagnetic"}, "notes_on_the_results": {"notes": ["The plasma frequency is 2.30 eV in the ab plane and 2.58 along c, with a root mean square of 2.40.", "The resistivity times λ is 27.4 × 10⁻¹⁶ Ω m² in the ab plane and 23.9 along c, with a harmonic mean of 26.1.", "The mean plasma frequency is 2.28 eV for the majority spin and 0.73 eV for the minority spin, which add in squares. In these sums the two spins have 0.13 and 0.61 states per eV and atom, with root-mean-square velocities of 4.32 and 0.64 × 10⁵ m/s. With one relaxation time, the current's spin polarisation is 82%, in favour of the majority spin."]}, "run_times": {"this_property": ["r²SCAN single point with band energies, 13 runs (22 atoms, 400 k-points, spin-polarised): from 39 s (bands at 44 k-points) to 3.7 min (bands at 160 k-points) on 16 vCPUs, summing to 19 min.", "BoltzTraP2, band interpolation and Boltzmann transport, 4 runs (22 atoms, 22 bands): from 9 s (98 irreducible k-points) to 15 s (663 irreducible k-points) on 4 vCPUs (AMD EPYC), summing to 44 s.", "Together these used 5.2 vCPU-hours."]}}